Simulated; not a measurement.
{"formula": "NaCe2Br6", "space_group": "P-31m", "property": "band gap", "method": {"name": "HSE06, without phonons or spin–orbit coupling", "program": "dft", "known_error": "We have no test on such magnets, and in our tests on 44 magnetic insulators of 3d metals HSE06 missed the measured gap by 0.7 eV on average."}, "notes": ["The least direct gap is taken within one spin.", "The remaining notes are on the crystal's structure and ground state.", "r²SCAN+U can choose the wrong magnetic order, or give one to a crystal that really has none."], "caution": "Some of these results are doubtful; see the notes after them.", "values": {"band_gap_eV": 0.68, "gap_type": "indirect", "valence_top_at": "A", "conduction_bottom_at": "M", "least_direct_gap_eV": 0.8, "least_direct_gap_at": "M", "sizes_of_the_largest_moments_within_atomic_spheres_μB": {"Ce": 1.25}}, "structure": {"cell": {"a": 7.565, "c": 6.566}, "sites": [["Na", "1a", 0, 0, 0], ["Ce", "2d", "1/3", "2/3", 0.5], ["Br", "6k", 0.3397, 0, 0.2475]], "relaxed_in": "r²SCAN+U (U = 1 eV on Ce)", "starting_structure": "a guess, made by putting other elements into a known structure and scaling its cell"}, "ground_state": {"method": "r²SCAN+U", "program": "dft", "energy_above_hull_meV_per_atom": 45, "band_gap_eV": 0.22, "magnetic_order": "ferromagnetic", "kind_of_order_is_decided_in_this_method": false}, "notes_on_the_results": {"notes": ["Both edges belong to the majority spin.", "HSE06's state is the lower of two that were found with the d or f orbitals filled differently, by 9 meV per atom.", "The remaining notes are on the crystal's structure and ground state.", "The crystal's relaxation moved far from the starting structure.", "The magnetic order is undecided, since the lowest states are too close to rank with confidence.", "In its magnetic order, a distortion strains the crystal by up to 1.1% and shifts atoms by up to 0.08 Å, which is averaged out in the structure that is given."]}, "run_times": {"this_property": ["HSE06 single point with band energies, 3 runs (9 atoms, 24 k-points, spin-polarised): from 4.7 min to 8.9 min (both of those: bands at 4 k-points) on 16 vCPUs (Intel Xeon), summing to 20 min.", "PBEsol+U single point, 2 runs (9 atoms, 8 k-points, spin-polarised): 11 s to 2.2 min each on 4 vCPUs (Intel Xeon).", "PBEsol+U search for the lowest filling of the orbitals (9 atoms, 8 k-points, spin-polarised, light settings): 20 s on 4 vCPUs (Intel Xeon).", "Together these used 5.5 vCPU-hours."]}}